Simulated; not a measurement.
{"formula": "CdZnS2", "space_group": "R3m", "property": "relaxed structure and formation energy", "method": {"name": "r²SCAN", "program": "dft", "known_error": "On compounds other than oxides and halides in our tests, it missed measured formation enthalpies by 0.06 eV per atom and volumes by 1.6% on average. Its competing phases and elements may have used any of our builds. Put on one zero, their energies agreed within 0.13 meV per atom in nine of ten, but about one magnetic run in fifty ended in another state."}, "notes": ["A learned potential took the relaxation's first steps, and DFT finished it. No distortion of lower symmetry was looked for, except any that an order of spins or orbitals brings, so the crystal may be unstable against one.", "The hull is built from a list of measured and predicted phases of these elements, in the same method. Most of those were relaxed by a learned potential and then loosely by DFT, which in a few left the potential's cell as it was.", "A label such as S1 counts that element's sites, in the structure's order.", "The formation energy is relative to hcp Cd, hcp Zn and orthorhombic S₈.", "The gap in r²SCAN is typically 20 to 30% too narrow, by our tests."], "structure": {"cell": {"a": 3.967, "c": 19.701}, "sites": [["Cd", "3a", 0, 0, 0], ["Zn", "3a", 0, 0, 0.4978], ["S", "3a", 0, 0, 0.1285], ["S", "3a", 0, 0, 0.6156]], "relaxed_in": "r²SCAN", "before_relaxation": {"source": "a calculated one from the Alexandria database", "space_group": "R3m", "cell": {"a": 4.007, "c": 19.863}, "sites": [["Cd", "3a", 0, 0, 0], ["Zn", "3a", 0, 0, 0.498], ["S", "3a", 0, 0, 0.1286], ["S", "3a", 0, 0, 0.616]]}}, "values": {"formation_energy_eV_per_atom": -0.86, "energy_above_hull_meV_per_atom": 36, "cohesive_energy_eV_per_atom": 2.97, "band_gap_eV": 1.82, "gap_is_direct": true, "least_direct_gap_eV": 1.82, "density_g_per_cm3": 4.49, "volume_Å3_per_atom": 22.37, "magnetic_order": "none", "dimensions_of_bonding": 3, "is_polar": true, "nearest_neighbours_Å": {"Zn–S": 2.32, "Cd–S": 2.5}, "neighbours": {"Cd": "4 S (3 at 2.50 and 1 at 2.53 Å) [CdS₄ tetrahedron, angles 105 to 114°]", "Zn": "4 S (1 at 2.32 and 3 at 2.40 Å) [ZnS₄ tetrahedron]", "S1": "3 Zn at 2.40 Å and 1 Cd at 2.53 Å", "S2": "1 Zn at 2.32 Å and 3 Cd at 2.50 Å"}, "shortest_distances_of_other_pairs_Å": {"Cd–Cd": 3.97, "Zn–Zn": 3.97, "Cd–Zn": 3.97}, "lowest_mixture_of_other_formulas": [{"formula": "CdS", "space_group": "P6_3mc", "share_of_atoms": 0.5, "formation_energy_eV_per_atom": -0.81, "structure_is_from": "the Materials Project"}, {"formula": "ZnS", "space_group": "F-43m", "share_of_atoms": 0.5, "formation_energy_eV_per_atom": -0.982, "structure_is_from": "the Materials Project"}], "energy_above_that_mixture_meV_per_atom": 36}, "notes_on_the_results": {"notes": ["Through its 4 S, Cd shares corners with 6 Cd (Cd–S–Cd 105°) and 6 Zn. Through its 4 S, Zn shares corners with 6 Cd and 6 Zn (Zn–S–Zn 112°).", "Another structure of this formula, one built by analogy in space group I-42d, lies 28 meV per atom below the crystal. That structure has a formation energy of −0.888 eV per atom and 22.2 Å³ per atom, and is listed with 8 atoms in its primitive cell. On its own mesh of k-points, that structure's gap is 2.0 eV in r²SCAN.", "No moments survive from a start with parallel spins.", "The band gap is direct, at Γ."]}, "run_times": {"relaxation_and_ground_state": ["The learned potential PET-MAD, first guess at the structure, which DFT may not use (4 atoms): 13 s on 4 vCPUs (AMD EPYC).", "r²SCAN single point, 2 runs (4 atoms): 5 s (108 k-points, spin-polarised) and 6 s (500 k-points) on 4 vCPUs (AMD EPYC).", "r²SCAN relaxation (4 atoms, 108 k-points, 3 steps): 5 s on 4 vCPUs (AMD EPYC).", "r²SCAN single point with band energies, 2 runs (4 atoms, 108 k-points): 6 s (bands at 3 k-points) and 8 s (bands at 88 k-points) on 4 vCPUs (AMD EPYC).", "Together these used 2.9 vCPU-minutes."]}}